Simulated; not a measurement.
{"formula": "C13H16N6O", "space_group": "P-1", "property": "relaxed structure and formation energy", "method": {"name": "r²SCAN+rVV10", "program": "dft", "known_error": "On molecular and organic crystals with hydrogen in our tests, none with a Hubbard U, it put 14 formation energies 0.1 eV per atom below their measured enthalpies, and made volumes 5% too small, on average. Its competing phases and elements may have used any of our builds. Put on one zero, their energies agreed within 0.13 meV per atom in nine of ten, but about one magnetic run in fifty ended in another state."}, "notes": ["The hull is built from a list of measured and predicted phases of these elements, in the same method. Most of those were relaxed by a learned potential and then loosely by DFT, which in a few left the potential's cell as it was.", "The formation energy leaves out zero-point energy, which matters with so much hydrogen, and in our tests those of compounds rich in N–H bonds lay 0.06 to 0.19 eV per atom below their measured enthalpies.", "The cohesive energy is relative to free atoms, and not to free molecules.", "An organic compound can lie far above the hull and still keep, since its bonds change only over high barriers.", "The groups are judged by their atoms' distances, and leave out bonds to metals.", "A label such as C1 counts that element's sites, in the structure's order.", "The formation energy is relative to graphite, H₂ molecules, O₂ molecules and N₂ molecules.", "Our list of phases has no other structure of this formula, so none was compared.", "In a crystal of molecules, the gap in r²SCAN+rVV10 was typically 35 to 45% narrower than by G₀W₀ in our tests."], "structure": {"cell": {"a": 5.71, "b": 9.93, "c": 12.116, "alpha": 65.33, "beta": 75.73, "gamma": 85.54}, "sites": [["C", "2i", 0.0007, 0.4597, 0.2446], ["C", "2i", 0.0755, 0.6859, 0.7172], ["C", "2i", 0.1399, 0.2278, 0.4267], ["C", "2i", 0.1463, 0.483, 0.3148], ["C", "2i", 0.1699, 0.9032, 0.845], ["C", "2i", 0.2271, 0.5336, 0.8732], ["C", "2i", 0.2506, 0.8936, 0.9608], ["C", "2i", 0.3213, 0.6501, 0.3767], ["C", "2i", 0.3432, 0.8067, 0.7905], ["C", "2i", 0.364, 0.8097, 0.3465], ["C", "2i", 0.4244, 0.2872, 0.6706], ["C", "2i", 0.4718, 0.8009, 0.9627], ["C", "2i", 0.4779, 0.2453, 0.1288], ["H", "2i", -0.0171, 0.8634, 0.8715], ["H", "2i", 0.0067, 0.7382, 0.0831], ["H", "2i", 0.1537, 0.7071, 0.2268], ["H", "2i", 0.1507, 0.0094, 0.5503], ["H", "2i", 0.1774, 0.0178, 0.7768], ["H", "2i", 0.2677, 0.5739, 0.4742], ["H", "2i", 0.2927, 1.0044, 0.9505], ["H", "2i", 0.318, 0.1385, 0.5638], ["H", "2i", 0.3282, 0.498, 0.9444], ["H", "2i", 0.3162, 0.8911, 0.2626], ["H", "2i", 0.3108, 0.3237, 0.6043], ["H", "2i", 0.3275, 0.8421, 0.424], ["H", "2i", 0.3348, 0.2692, 0.7655], ["H", "2i", 0.3277, 0.313, 0.1468], ["H", "2i", 0.4332, 0.8704, 0.6923], ["H", "2i", 0.4245, 0.2241, 0.9674], ["O", "2i", 0.0693, 0.8336, 0.0744], ["N", "2i", 0.0133, 0.8066, 0.6273], ["N", "2i", 0.0966, 0.4464, 0.8534], ["N", "2i", 0.2061, 0.6196, 0.2973], ["N", "2i", 0.2178, 0.3641, 0.4033], ["N", "2i", 0.2222, 0.6796, 0.7935], ["N", "2i", 0.2303, 0.1127, 0.5123]], "relaxed_in": "r²SCAN+rVV10", "before_relaxation": {"source": "a measured one from the Crystallography Open Database", "space_group": "P-1", "cell": {"a": 5.793, "b": 10.068, "c": 12.295, "alpha": 65.87, "beta": 76.45, "gamma": 85.51}, "sites": [["C", "2i", 0.0003, 0.4525, 0.2446], ["C", "2i", 0.0761, 0.69, 0.7167], ["C", "2i", 0.134, 0.2275, 0.4266], ["C", "2i", 0.1432, 0.4775, 0.3138], ["C", "2i", 0.1697, 0.9066, 0.8437], ["C", "2i", 0.2229, 0.543, 0.8722], ["C", "2i", 0.2428, 0.8913, 0.9613], ["C", "2i", 0.3117, 0.6452, 0.3754], ["C", "2i", 0.3398, 0.8117, 0.7895], ["C", "2i", 0.3659, 0.8017, 0.3417], ["C", "2i", 0.4343, 0.3025, 0.6655], ["C", "2i", 0.4655, 0.8038, 0.9609], ["C", "2i", 0.4812, 0.2384, 0.1309], ["H", "2i", 0.001, 0.872, 0.8672], ["H", "2i", 0.015, 0.732, 0.077], ["H", "2i", 0.156, 0.682, 0.237], ["H", "2i", 0.17, 0.024, 0.544], ["H", "2i", 0.184, 0.009, 0.7846], ["H", "2i", 0.257, 0.591, 0.462], ["H", "2i", 0.273, 0.985, 0.9596], ["H", "2i", 0.288, 0.138, 0.556], ["H", "2i", 0.311, 0.512, 0.9348], ["H", "2i", 0.329, 0.874, 0.266], ["H", "2i", 0.331, 0.335, 0.603], ["H", "2i", 0.334, 0.841, 0.41], ["H", "2i", 0.349, 0.289, 0.749], ["H", "2i", 0.353, 0.297, 0.1495], ["H", "2i", 0.41, 0.8656, 0.7054], ["H", "2i", 0.443, 0.22, 0.9775], ["O", "2i", 0.0646, 0.8253, 0.0713], ["N", "2i", 0.0166, 0.8082, 0.6263], ["N", "2i", 0.0945, 0.4557, 0.8538], ["N", "2i", 0.2034, 0.6131, 0.2946], ["N", "2i", 0.2125, 0.3625, 0.4026], ["N", "2i", 0.2204, 0.6857, 0.7926], ["N", "2i", 0.2223, 0.1162, 0.5131]]}}, "values": {"formation_energy_eV_per_atom": -0.092, "energy_above_hull_meV_per_atom": 197, "cohesive_energy_eV_per_atom": 4.79, "band_gap_eV": 3.35, "gap_is_direct": false, "least_direct_gap_eV": 3.48, "density_g_per_cm3": 1.5, "volume_Å3_per_atom": 8.4, "magnetic_order": "none", "covalent_groups_of_non_metals_per_formula_unit": {"C13H16N6O": 1}, "dimensions_of_bonding": 0, "is_polar": false, "nearest_neighbours_Å": {"H–O": 0.99, "H–N": 1.01, "C–H": 1.08, "C–N": 1.31}, "neighbours": {"C1": "1 N at 1.38 Å and 2 C at 1.39 and 1.42 Å", "C2 and C4": "2 N at 1.34 to 1.37 Å and 1 C at 1.39 to 1.42 Å", "C3": "3 N at 1.35 Å", "C5, C10 and C11": "2 H at 1.08 to 1.09 Å (107 to 116° apart) and 2 C at 1.49 to 1.55 Å (C–C–C 59 to 107°)", "C6": "1 H at 1.08 Å and 2 N at 1.31 and 1.37 Å (N–C–N 113°)", "C7": "1 H at 1.09 Å, 1 O at 1.42 Å and 2 C at 1.50 and 1.55 Å", "C8 and C9": "1 H at 1.08 to 1.10 Å, 1 N at 1.43 to 1.47 Å and 2 C at 1.49 to 1.55 Å", "C12 and C13": "1 H at 1.08 to 1.09 Å and 2 C (1 at 1.33 and 1 at 1.50 Å) (C–C–C 112 to 113°)", "H1, H5, H6, H7, H9, H10, H11, H12, H13, H14, H15 and H16": "1 C at 1.08 to 1.10 Å", "H2": "1 O at 0.99 Å, facing 1 N at 1.75 Å (O–H···N 162°)", "H3": "1 N at 1.02 Å, facing 1 O at 1.90 Å (N–H···O 164°)", "H4": "1 N at 1.02 Å, facing 1 N at 1.96 Å (N–H···N 177°)", "H8": "1 N at 1.01 Å", "O": "1 H at 0.99 Å and 1 C at 1.42 Å", "N1, N2 and N4": "2 C at 1.31 to 1.38 Å (105 to 119° apart)", "N3": "1 H at 1.02 Å and 2 C at 1.34 and 1.43 Å (C–N–C 124°)", "N5": "3 C (2 at 1.37 and 1 at 1.47 Å)", "N6": "2 H at 1.01 and 1.02 Å (118° apart) and 1 C at 1.35 Å"}, "lowest_mixture_of_other_formulas": [{"formula": "NH3", "space_group": "P2_13", "share_of_atoms": 0.444, "formation_energy_eV_per_atom": -0.365, "structure_is_from": "the Materials Project"}, {"formula": "C", "share_of_atoms": 0.333}, {"formula": "NH4CH2O2N", "space_group": "Ibam", "share_of_atoms": 0.153, "formation_energy_eV_per_atom": -0.731, "structure_is_from": "the Materials Project"}, {"formula": "C3H6N6", "space_group": "P2_1/c", "share_of_atoms": 0.069, "formation_energy_eV_per_atom": -0.23}], "energy_above_that_mixture_meV_per_atom": 197}, "measured": ["Measured at 100 K: a = 5.793 Å, b = 10.068 Å, c = 12.295 Å, α = 65.87°, β = 76.45° and γ = 85.51° (Huang et al., Organic & biomolecular chemistry, 2007; COD 7151096). The relaxed volume is 4.9% smaller. In the measured cell, the relaxed fractional coordinates put every atom but H within 0.16 Å of its measured place, and every H within 0.24 Å. A measured place of H is often rough, above all where it was found with X-rays, which hardly see H and put it too near the atom that it is bonded to."], "notes_on_the_results": {"notes": ["DFT reaches this structure both by itself and after a learned potential has taken the relaxation's first steps. No distortion of lower symmetry was looked for, except any that an order of spins or orbitals brings, so the crystal may be unstable against one.", "The strongest bonds, judged by their lengths, form separate C₁₃H₁₆ON₆ groups, and the shortest contact between those is H–N at 1.75 Å. Between atoms other than H it is O–N at 2.71 Å.", "No moments survive from a start with parallel spins.", "The band gap is indirect, from Γ to the zone-boundary point k = (0.5, 0.5, 0.5). The least direct gap lies at the zone-boundary point k = (0.5, 0.5, 0.5). Here k is in the reciprocal axes of the conventional cell."]}, "run_times": {"relaxation_and_ground_state": ["The learned potential PET-MAD, first guess at the structure, which DFT may not use (72 atoms): 34 s on 4 vCPUs (Intel Xeon).", "r²SCAN+rVV10 single point, 2 runs (72 atoms, 16 k-points, spin-polarised): 17 to 39 s each on 16 vCPUs.", "r²SCAN+rVV10 relaxation, 5 runs (72 atoms): from 10 s (16 k-points, 2 steps) to 44 s (16 k-points, 18 steps) on 16 vCPUs, summing to 2.2 min.", "r²SCAN+rVV10 single point with band energies, 3 runs (72 atoms, 16 k-points): from 10 s (bands at 15 k-points) to 42 s (bands at 44 k-points) on 16 vCPUs, summing to 85 s.", "Together these used 75 vCPU-minutes."]}}